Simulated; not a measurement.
{"formula": "AgGaP2Se6", "space_group": "P-31c", "property": "point defect", "of": {"defect": "Br on Se's site"}, "method": {"name": "HSE06 supercell at one k-point, with the atoms held where r²SCAN+rVV10 left them after a search in PBEsol, and corrected for its size", "program": "VASP 6.6.1, with our DFT code for the band gap and the permittivities, and pydefect 0.10.1 for the correction"}, "notes": ["Charges from +1 to −1 were calculated, in a supercell of 60 atoms whose images lie 11.0 Å apart. There, at one mean-value k-point, away from Γ, VASP relaxed eleven defect structures with PBEsol, and then, with r²SCAN+rVV10, the best at each charge that the defect held. A relaxation stops, often at its first step in the second functional, once it is predicted to gain under 4 meV more in the first or 8 meV in the second, and that gain is counted. One that runs out of steps may have up to 50 meV left. The size correction (after Kumagai and Oba) uses a static permittivity of 6.4 to 18.6 by axis.", "Only the nearest neighbours are listed, so longer bonds may be left out.", "The remaining notes are on the crystal's structure and ground state.", "A real form can lie above another if it is made at high pressure or temperature. DFT can also misrank two forms, as r²SCAN puts rutile above anatase, and hcp Co above bcc.", "r²SCAN+rVV10 puts Cu's and Ag's filled d levels too high, so such a compound's gap is typically 0.6 to 1.1 eV too narrow, and can close."], "caution": "Some of these results are doubtful; see the notes after them.", "values": {"host_band_gap_eV": 1.36, "stable_charges": null, "transition_levels": [{"charges": "+1/-1", "above_valence_band_eV": null, "below_conduction_band_eV": null}]}, "structure": {"cell": {"a": 6.372, "c": 13.404}, "sites": [["Ag", "2c", "1/3", "2/3", 0.25], ["Ga", "2a", 0, 0, 0.25], ["P", "4f", "1/3", "2/3", 0.6665], ["Se", "12i", 0.0171, 0.32, 0.6222]], "relaxed_in": "r²SCAN+rVV10", "starting_structure": "a measured one from the Crystallography Open Database"}, "ground_state": {"method": "r²SCAN+rVV10", "program": "our DFT code", "energy_above_hull_meV_per_atom": 6, "magnetic_order": "none"}, "notes_on_the_results": {"notes": ["VASP then ran HSE06 on two of the defect's structures and on the perfect cell, with the atoms held. Those are the states that were stable in r²SCAN or might become so, and the hybrid hasn't tested any other charge. The valence-band top is the perfect cell's highest level, moved by r²SCAN's step from its k-point to the true top, and the gap of 1.4 eV is HSE06's by our DFT code.", "As the Fermi level rises through the gap, the defect's charge seems to go from +1 to −1. (+1/−1) isn't settled: at a charge of 0, not every starting structure settled in the search for a distortion that traps its electron. Whatever that state's energy, the charges +1 and −1 cross 1.04 eV above the valence-band top and 0.32 eV below the conduction-band bottom, so the donor level is at least that deep. The charge of −1 may not be stable at all, since the state at a charge of 0 may lie lower.", "Counting from the valence-band top, the study from r²SCAN+rVV10's energies, in the same gap, has (+1/−1) unsettled at 0.98 eV. Not all of that study's levels are settled.", "At a charge of +1, it has 1 P at 2.24 Å, where Se had 1 P at 2.20 Å and 1 Ga at 2.62 Å (of which 1 Ga is now 3.29 Å away), and lies 0.3 Å off the site. At a charge of −1, it has 1 Ga at 2.51 Å, 1 Ag at 2.89 Å and 1 P at 2.91 Å, where Se had 1 P at 2.20 Å, 1 Ga at 2.62 Å and 1 Ag at 2.85 Å, and lies 0.7 Å off the site.", "Not every starting structure settled in the search for a distortion that traps an electron at a charge of +1, so a lower state at a charge of 0 may have been missed.", "The remaining notes are on the crystal's structure and ground state.", "The crystal lies 6 meV per atom above another structure of this formula, a measured one (COD 1509346) in space group Pbca."], "on_the_method": {"known_error": "Twenty donors' levels were 0.13 eV from measured ones on average, but the eight deeper than 0.1 eV were 0.3 off and the worst 1.2."}}, "run_times": {"this_property": ["Our DFT code, r²SCAN single point, 2 runs (20 atoms): 14 s (32 k-points) and 25 s (108 k-points) on 4 vCPUs (AMD EPYC).", "Our DFT code, r²SCAN single point with band energies, 3 runs (20 atoms, 75 k-points): from 13 s (bands at 33 k-points) to 18 s (bands at 54 k-points) on 16 vCPUs (AMD EPYC), summing to 44 s.", "Our DFT code, HSE06 single point with band energies (20 atoms, 48 k-points, bands at 2 k-points): 2.4 min on 32 vCPUs (AMD EPYC).", "Our DFT code, r²SCAN single point with band energies (20 atoms, 48 k-points, bands at 4 k-points): 22 s on 4 vCPUs (AMD EPYC).", "Our DFT code, r²SCAN DFPT Γ-point phonons, permittivity and Born charges with their ground state (20 atoms, 75 k-points, 147-point k-mesh for the density and further k-points of its own for the field's response): 2.8 min on 16 vCPUs (AMD EPYC).", "pydefect, finite-size charge corrections, 37 runs: 2 to 4 s each on 4 vCPUs, summing to 94 s.", "Its runs, timed or not, include those on the perfect crystal, and the semilocal search for the defect's structures."]}}